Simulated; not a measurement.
{"formula": "NaBN2H6", "space_group": "P2_1/c", "property": "lattice thermal conductivity", "of": {"temperature_K": 300}, "method": {"name": "the phonons' Boltzmann equation with three-phonon, four-phonon and isotope scattering, and wave-like tunnelling between branches, on forces from r²SCAN", "program": "The DFT code, phono3py 4.13 and FourPhonon 1.3, with our own scripts for the force constants", "known_error": "In our tests near 300 K, some in PBEsol, crystals that were too anharmonic for this method or had imaginary modes came out at 0.3 to 4 times the measured value."}, "notes": ["An element's sites are numbered in the order in which the structure lists them.", "Wavevectors q are in the reciprocal axes of the conventional cell.", "The remaining notes are on the crystal's structure and ground state.", "The gap in r²SCAN is typically 20 to 30% too narrow, by our tests."], "caution": "Some of these results are doubtful; see the notes after them.", "structure": {"cell": {"a": 5.032, "b": 7.804, "c": 10.152, "beta": 116.59}, "sites": [["Na", "4e", 0.1423, 0.0921, 0.3278], ["B", "4e", 0.1556, 0.737, 0.9589], ["N", "4e", 0.0693, 0.6936, 0.5756], ["N", "4e", 0.3103, 0.6005, 0.692], ["H", "4e", 0.0652, 0.1775, 0.6453], ["H", "4e", 0.0989, 0.1074, 0.9686], ["H", "4e", 0.2671, 0.6498, 0.4117], ["H", "4e", 0.3427, 0.6228, 0.0126], ["H", "4e", 0.4298, 0.6872, 0.7713], ["H", "4e", 0.452, 0.5575, 0.652]], "relaxed_in": "r²SCAN", "starting_structure": "a measured one from the Crystallography Open Database"}, "values": {"conductivity_W_per_m_K": null}, "ground_state": {"method": "r²SCAN", "program": "dft", "energy_above_hull_meV_per_atom": 218, "magnetic_order": "none"}, "notes_on_the_results": {"notes": ["The conductivity isn't settled, since the calculation gives its phonons a mean width of 21.8% of their frequencies, counting none as over 100%, which is too wide for the method, whose limit is 8%. That width may be the method's error, since the crystal has stiff bonds, with phonons up to 3488 cm⁻¹, and where such bonds swing, as in a molecular ion, this method can overstate four-phonon scattering. Without four-phonon scattering, whose calculated rates are unsure once they are so high, the mean width would be 3.9%. The fitted force constants give no imaginary phonon.", "The solution itself came to 2.38 W/(m K), as a mean over directions. That and the figures below may be far off, and count as no values. In our tests, crystals that were too anharmonic mostly came out at 0.4 to 0.9 times their measured conductivities, but CuI at 4 times. The force constants were fitted to the forces in 70 randomly displaced supercells, with Born charges found by perturbation theory with r²SCAN.", "By direction, the solution came to 2.61 W/(m K) along a, 2.24 along b and 2.61 along c, and its principal values are 2.09, 2.24 and 2.81. The lowest lies 32° from the normal to b and c.", "The heat capacity is 1.92 MJ/(m³ K). In displacements as large as classical thermal motion's, the cubic forces are 15% of the harmonic ones. The strongest bonds set that figure, which says little of a loosely held atom. Over all the modes, most of which carry little heat, the phonons' widths are on average 21.8% of their frequencies, and would be 3.9% without four-phonon scattering. Four-phonon collisions make 37% of the scattering of those that carry the heat.", "Half of the heat is carried by phonons below 45 cm⁻¹, and nine tenths below 101, in a spectrum that reaches 3488 and whose widest gap runs from 2348 to 3355. Half is carried by free paths of over 8.2 nm, in modes that hold 0.88% of the heat capacity. Half is carried by phonons that are faster than 2.5 km/s, and half by those that live longer than 3.0 ps. These medians follow whichever modes still carry the heat, so more scattering can raise them.", "By frequency, in steps of 20 cm⁻¹ from zero, the shares of the heat are 7, 30, 38, 11, 5, 3 and 2%, with 4% above 140. By branch, counted from the lowest at each wavevector, the first 6 carry 33, 29, 21, 4, 1 and 1%, and the other 114 together 11%.", "These are the 8 modes with the largest shares of the heat on this mesh of 105 wavevectors, each with its number of equivalent wavevectors, its frequency, speed and lifetime, and their joint share: branch 1 at q = (1/7, 0, 0), ×2, 18 cm⁻¹, 1.8 km/s, 26 ps, 4.8%; branch 3 at q = (1/7, 0, 0), ×2, 46 cm⁻¹, 4.1 km/s, 4.2 ps, 4.2%; branch 1 at q = (1/7, 0, −1/3), ×2, 27 cm⁻¹, 2.7 km/s, 8.1 ps, 4.1%; branch 2 at q = (0, 1/5, 0), ×2, 31 cm⁻¹, 3.6 km/s, 6.5 ps, 3.9%; branch 3 at q = (0, 1/5, 0), ×2, 40 cm⁻¹, 4.3 km/s, 4.3 ps, 3.8%; branch 3 at q = (1/7, 1/5, 0), ×4, 53 cm⁻¹, 3.4 km/s, 3.2 ps, 3.7%; branch 2 at q = (0, 1/5, 1/3), ×4, 40 cm⁻¹, 2.8 km/s, 3.9 ps, 3.4%; branch 2 at q = (1/7, 1/5, 0), ×4, 39 cm⁻¹, 3.1 km/s, 3.5 ps, 3.3%. The modes nearest Γ also stand for the longer waves that the mesh misses, so their shares, and those of the lowest frequencies, depend on the mesh. The four-phonon rates are sampled at random, so the lifetime and share of a mode that is scattered mostly that way can be far off.", "It would be 23% higher without four-phonon scattering, the same with one isotope of each element, and the same by relaxation times. Tunnelling between modes gives 71% of it, or 1.7 W/(m K), which is left out of the shares of the heat above. Our own correction for the longest sound waves, which phono3py's mesh samples poorly, gives 6% of the conductivity. In grains of 100 nm, whose walls scatter every phonon, it is 2.30 W/(m K), or 97% as much. That includes 1.7 W/(m K) of tunnelling, which was calculated again with the walls' scattering added to the modes' widths. Of the heat in those grains, tunnelling aside, half is carried below 46 cm⁻¹ and nine tenths below 109, and the lowest three branches carry 81%. With tunnelling, the conductivity within such a grain is 2.50 W/(m K) along a, 2.17 along b and 2.55 along c. Tunnelling isn't calculated again for the mean values without four-phonon scattering and with one isotope of each element, but is held at 1.7 W/(m K).", "By the fitted force constants, the lowest optical mode at Γ is 79 cm⁻¹, moving the atoms mostly along a, with 57% of its kinetic energy on Na and 33% on N (21% on N2 and 12% on N1); and the lowest mode of the waves that double the cell, at q = (0, 1/2, 0), is 41 cm⁻¹, with 39% of its kinetic energy on Na, 38% on N (22% on N2 and 17% on N1) and 13% on B. A mode can be low because its atoms are heavy, so these shares needn't show which atom is held most loosely.", "At 300 K its phonons are strongly damped. Heat then also shifts their frequencies, which is left out, and can change the value by a third or more. The widths and the four-phonon share may be too high, and the conductivity too low, since the crystal has stiff bonds, with phonons up to 3488 cm⁻¹, and where such bonds swing, as in a molecular ion, this method can overstate four-phonon scattering. Hydrogen's zero-point motion is large, and its effect on the force constants is left out. In our test, r²SCAN gave LiH 1.5 times its measured conductivity, and NaH 3 times a pressed pellet's.", "In its harmonic spectrum, by frozen waves, a mode at Γ or on the zone's boundary is too soft, beside the calculation's noise, to be sure of its frequency or that it's real."]}, "run_times": {"this_property": ["Drawing of randomly displaced supercells: 7 s on 4 vCPUs (AMD EPYC).", "r²SCAN single point, 74 runs: from 5 s (120 atoms, 3 k-points) to 21 s (200 atoms, 6 k-points) on 16 vCPUs, summing to 12 min.", "r²SCAN DFPT permittivity and Born charges with their ground state (40 atoms, 36 k-points, further k-points of its own for the field's response): 16 s on 16 vCPUs (AMD EPYC).", "phono3py and FourPhonon, phonon Boltzmann transport with three-phonon scattering and randomly sampled four-phonon processes, after a fit of force constants to given forces (40 atoms, 105 three-phonon q-points): 12 min on 16 vCPUs (AMD EPYC).", "Together these used 6.7 vCPU-hours."]}}